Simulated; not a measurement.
{"formula": "Cu2In2SiS6", "space_group": "Cc", "property": "surface energy and band edges", "of": {"face": "(1 1 0)", "terminations": ["Cu, with InS at 0.94 Å, half a plane of S at 1.41 Å and S at 1.86 Å beneath it as cut", "half a plane of S, with S at 0.10 Å, Si at 1.20 Å and S at 1.53 Å beneath it as cut"]}, "method": {"name": "r²SCAN on a slab", "program": "dft"}, "notes": ["The cut isn't flat, but goes round some atoms.", "The cut breaks 5.1 Cu–S (2.34 to 2.43 Å) and 3.8 In–S (2.51 to 2.57 Å) bonds per nm², for the two new faces together.", "The slab's two sides differ, so its energy and stress are their means, and any pair of numbers is in the order of the terminations.", "The slab is bare and stoichiometric. A learned potential (PET-OMat) chose its cut.", "The remaining notes are on the crystal's structure and ground state.", "r²SCAN puts Cu's and Ag's filled d levels too high, so such a compound's gap is typically 0.6 to 1.1 eV too narrow, and can close."], "caution": "Some of these results are doubtful; see the notes after them.", "values": {"mean_surface_energy_J_per_m2": null, "ionisation_energy_eV": null, "electron_affinity_eV": null}, "structure": {"cell": {"a": 11.919, "b": 6.812, "c": 12.011, "beta": 110.34}, "sites": [["Cu", "4a", 0, 0.1156, 0], ["Cu", "4a", 0.2008, 0.2714, 0.6548], ["In", "4a", 0.0167, 0.3814, 0.3053], ["In", "4a", 0.3416, 0.0711, 0.9984], ["Si", "4a", 0.267, 0.2407, 0.2401], ["S", "4a", 0.0196, 0.2276, 0.4967], ["S", "4a", 0.1906, 0.2607, 0.0536], ["S", "4a", 0.1947, 0.0119, 0.7912], ["S", "4a", 0.2143, 0.5, 0.3048], ["S", "4a", 0.3824, 0.2496, 0.6087], ["S", "4a", 0.4546, 0.242, 0.3069]], "relaxed_in": "r²SCAN", "starting_structure": "a calculated one from the Materials Project", "slab": {"atoms": 66, "thickness_A": 17.4, "surface_cell": {"a": 6.86, "b": 11.9, "gamma": 74.2}}}, "ground_state": {"method": "r²SCAN", "program": "dft", "energy_above_hull_meV_per_atom": 47, "magnetic_order": "none"}, "notes_on_the_results": {"notes": ["As cut, the slab has an electric field inside, from a polar cut or from charge that passes between its sides, and it wasn't relaxed. Another termination of this face needn't have one. Such a field tilts a slab's levels, and makes its energy depend on its thickness. So its figures are unreliable, and none is given as a value."], "on_the_method": {"known_error": "None applies, since it gives no value."}}, "run_times": {"this_property": ["The learned potential PET-OMat, first guess at the structure, which DFT may not use (22 atoms): 9 s on 4 vCPUs (AMD EPYC).", "The learned potential PET-OMat, screening and relaxations of candidate slabs, 5 runs (at most 128 atoms): from 64 s (1 face) to 7.8 min (14 faces) on 16 vCPUs, summing to 17 min.", "r²SCAN single point, 37 runs: from 17 s (44 atoms, 6 k-points, cell with vacuum) to 7.4 min (132 atoms, 20 k-points, cell with vacuum) on 16 vCPUs, summing to 77 min.", "r²SCAN relaxation in a fixed cell, 8 runs (cell with vacuum): from 48 s (44 atoms, 8 k-points, 6 steps) to 8.6 min (88 atoms, 24 k-points, 10 steps) on 16 vCPUs (AMD EPYC), summing to 25 min.", "r²SCAN single point with band energies, 2 runs (bands at 17 k-points, cell with vacuum): 2.4 min (66 atoms, 15 k-points) and 6.8 min (88 atoms, 40 k-points) on 16 vCPUs (AMD EPYC).", "r²SCAN single point with band energies, 2 runs (22 atoms, bands at 1 k-point): 25 s (32 k-points) and 36 s (50 k-points) on 4 vCPUs (AMD EPYC).", "HSE06 single point (22 atoms, 32 k-points): 23 s on 32 vCPUs (AMD EPYC).", "HSE06 single point (44 atoms, 6 k-points, cell with vacuum): 2.6 min on 16 vCPUs (AMD EPYC).", "Together these used 35 vCPU-hours.", "These runs were for 9 cuts of its faces together."]}}